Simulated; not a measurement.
{"formula": "Rb10Se4S", "space_group": "I4/m", "property": "band gap", "method": {"name": "HSE06, without phonons or spin–orbit coupling, but for the values that name the coupling", "program": "dft", "known_error": "In our tests on 150 semiconductors to which it gave 1 to 4 eV, HSE06 missed the measured gap by 0.3 eV on average, and was up to about 1 eV too narrow in ionic ones."}, "notes": ["In our tests on 16 gaps under 4 eV, HSE06 with the coupling was 0.2 eV narrower than measured on average, and it can be 1 eV narrower in an ionic crystal.", "Coordinates of k are in the reciprocal axes of the conventional cell."], "values": {"band_gap_eV": 2.77, "gap_type": "indirect", "valence_top_at": "zone-boundary point k = (1, 0, 0)", "conduction_bottom_at": "Γ", "least_direct_gap_eV": 2.8, "least_direct_gap_at": "Γ", "band_gap_with_spin_orbit_eV": 2.7}, "structure": {"cell": {"a": 12.529, "c": 7.926}, "sites": [["Rb", "4d", 0, 0.5, 0.25], ["Rb", "16i", 0.0984, 0.1965, 0.2452], ["Se", "8h", 0.2013, 0.3996, 0], ["S", "2a", 0, 0, 0]], "relaxed_in": "r²SCAN+rVV10", "starting_structure": "a calculated one from the Alexandria database"}, "ground_state": {"method": "r²SCAN+rVV10", "program": "dft", "energy_above_hull_meV_per_atom": 4, "band_gap_eV": 2.15, "magnetic_order": "none"}, "notes_on_the_results": {"notes": ["The gap with spin–orbit coupling is HSE06's, less the 0.07 eV that the coupling takes from the gap in r²SCAN on this structure."]}, "run_times": {"this_property": ["HSE06 single point with band energies (15 atoms, 3×3×3 k-mesh, bands at 5 k-points): 46 s on 16 vCPUs (Intel Xeon).", "r²SCAN single point, 2 runs (15 atoms): 21 s (3×3×3 k-mesh) and 25 s (81 k-points) on 4 vCPUs (Intel Xeon).", "r²SCAN single point with band energies, 2 runs (15 atoms, 3×3×3 k-mesh): 12 s (bands at 27 k-points) and 13 s (bands at 25 k-points) on 16 vCPUs (Intel Xeon).", "r²SCAN+SOC single point with band energies (15 atoms, 3×3×3 k-mesh, with a search for the band edges over many further k-points): 16 s on 16 vCPUs (AMD EPYC).", "Together these used 26 vCPU-minutes.", "Of these, the runs added for a study of the band edges with spin–orbit coupling (methods run: r²SCAN, r²SCAN+SOC) used 14 vCPU-minutes.", "A calculation may also rest on runs that weren't added for it."]}}